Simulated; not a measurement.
{"formula": "Sr3MgTa2O9", "space_group": "P-3m1", "property": "thermal expansion", "method": {"name": "harmonic phonons by finite displacements in r²SCAN", "program": "Our DFT code for the forces and phonopy 4.13 for the interpolation, with our own scripts for the force constants and sums", "known_error": "In our tests of r²SCAN, 11 of 136 crystals with a measured structure had an imaginary mode, and in 7 crystals whose lowest mode was at 20i to 73i cm⁻¹, VASP's lay within 9 cm⁻¹ of it."}, "notes": ["The values leave out spin–orbit coupling.", "The remaining notes are on the crystal's structure and ground state.", "A real form can lie above another if it is made at high pressure or temperature. DFT can also misrank two forms, as r²SCAN puts rutile above anatase, and hcp Co above bcc.", "In a wide-gap oxide of Ti, V, Nb, Ta, Mo or W, the gap in r²SCAN is typically 0 to 15% below the measured edge of absorption, by our tests."], "caution": "Some of these results are doubtful; see the notes after them.", "values": {"mean_linear_expansion_at_300_K_1e-6_per_K": null}, "structure": {"cell": {"a": 5.656, "c": 6.954}, "sites": [["Sr", "1a", 0, 0, 0], ["Sr", "2d", "1/3", "2/3", 0.3376], ["Mg", "1b", 0, 0, 0.5], ["Ta", "2d", "1/3", "2/3", 0.8209], ["O", "3e", 0.5, 0, 0], ["O", "6i", 0.1692, 0.8308, 0.672]], "relaxed_in": "r²SCAN", "starting_structure": "a calculated one from the Materials Project"}, "ground_state": {"method": "r²SCAN", "program": "our DFT code", "energy_above_hull_meV_per_atom": 10, "magnetic_order": "none"}, "notes_on_the_results": {"notes": ["No expansion was calculated, since the quasi-harmonic approximation needs every phonon to be real.", "There are imaginary modes at 3 of the 4 wavevectors that were calculated. The lowest calculated mode is 132i cm⁻¹ at A. It has 100% of its kinetic energy on O. O moves furthest. So the crystal would distort at 0 K, unless zero-point motion prevents it. Heat can make such a structure stable, which harmonic phonons can't show.", "The remaining notes are on the crystal's structure and ground state.", "The crystal lies 10 meV per atom above another structure of this formula, one from our own calculations in space group P-3c1."]}, "run_times": {"this_property": ["Our DFT code, r²SCAN single point, 17 runs (15 atoms, 4×4×4 k-mesh): 10 to 20 s each on 4 vCPUs (AMD EPYC), summing to 5.2 min.", "Our DFT code, r²SCAN single point, 36 runs (30 atoms, 32 k-points): 11 to 20 s each on 16 vCPUs (AMD EPYC), summing to 8.1 min.", "Our DFT code, r²SCAN DFPT permittivity and Born charges with their ground state (15 atoms, 4×4×4 k-mesh, further k-points of its own for the field's response): 13 s on 16 vCPUs (AMD EPYC).", "phonopy, phonon spectrum and thermal properties from given force constants (15 atoms): 4 s on 4 vCPUs (AMD EPYC).", "phonopy, phonon density of states from given force constants (15 atoms): 2 s on 4 vCPUs (AMD EPYC).", "Together these used 2.6 vCPU-hours."]}}